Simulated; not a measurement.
{"property": "how strain changes a hop's barrier", "host": "zinc-blende GaSb", "formula": "GaSb", "defect": "an interstitial In", "symbol": "In_i", "method": "Plane-wave PAW DFT, in a supercell of 256 sites with one k-point away from Γ, Gaussian smearing of 0.01 eV and no symmetry, at 0 K and without vibrations, dispersion or spin–orbit coupling. The starts are the lowest form and the highest saddle of the lowest path for long-range travel that a search with elastic bands had found in r²SCAN, without strain and with an older build. r²SCAN relaxed the atoms to 0.005 eV/Å without strain, and to 0.01 at each strain of the series. The saddle, to twice those forces, came from a minimum-mode search that tested its curvature and order once but not its ends, and was mostly followed by relaxations across that mode and our own Newton steps along it. HSE06 and PBEsol each moved the atoms again, without strain. Each method has its own lattice and elastic constants, and its cutoff's middle is 450 eV in r²SCAN, 390 eV in HSE06 and 390 eV in PBEsol. Each relaxed cell was searched for lower electronic states. A strained one starts from the unstrained structure and magnetic order, so another form may come lower under strain. Dipoles come from the stress less the perfect supercell's, averaged over the defect's own symmetry. Charged formation energies have Kumagai and Oba's correction, with r²SCAN's static permittivity and its slope in the strain. Their dipoles take the band edge's own slope, in place of the program's estimated offset. A barrier is a plain difference of energies.", "known_error": "This kind missed its check against measurements. The main methods missed five measured migration volumes, all small, by 93% of their mean size on average. Only one was in a host with a gap, germanium, where r²SCAN has the right sign but over twice the size. No saddle's anisotropy was checked. A migration volume can depend on the supercell's size, mostly in oxides and Ge. In r²SCAN a larger supercell changed 13 of 77 migration volumes by over 10% and 0.5 Å³, with a median of 19% among those. Ten of them were among the 32 in oxides, and two among the five in Ge.", "definitions": "Strain and stress are positive in tension. The conventional cell's a lies along x and its b in the plane of x and y, and tensors are listed as xx, yy, zz, yz, xz and xy. The elastic dipole is minus the formation energy's slope in the strain, with the atoms' chemical potentials fixed. The relaxation volume is that energy's slope in the pressure, where 1 Å³ is 6.24 meV/GPa. It's the crystal's change of volume at a fixed number of sites. An atom's listed neighbours are only its nearest, and may leave out bonds that are over about a tenth longer. A charged defect's values depend on where its electrons go, and have the Fermi level tied to the valence band's top unless they name the conduction band. Where a strain splits either edge, dipoles and slopes take its mean. The barrier is the saddle's energy over the lowest form's, which needn't lie beside it, and leaves out the defect's formation. The migration dipole is the saddle's less the mean over the lowest form's orientations, and a positive migration volume means that pressure raises the barrier. Under biaxial strain the crystal is a film on the named plane with a free face, and under uniaxial stress a bar along the named direction with free sides, both by linear elasticity. Planes or directions that are alike in r²SCAN are listed apart where another method tells them apart. They may be alike only by chance. Otherwise that method's state has less symmetry, or a slight distortion was averaged away in r²SCAN, and then which of them is singled out is arbitrary. Slopes are for the printed orientation under each equivalent plane or direction. The series takes at each sign the one that lowers the energy most, as if the defect could turn, and does so for the form and the saddle separately, so it gives the easiest copy of this hop, which needn't be enough for long-range travel. The barrier's slopes hold only while a strain splits the lowest form's orientations by less than kT.", "notes": ["In its lowest form the added In has taken a site of Ga, and the atom between the sites is the Ga that it ousted.", "Another path's top lay within 0.15 eV of this saddle, and could come lower under strain.", "This charge needn't be the stable one at a given Fermi level."], "host_crystal": {"space_group": "F-43m", "a_b_c_Å": {"r²SCAN": [6.132, 6.132, 6.132], "HSE06": [6.141, 6.141, 6.141], "PBEsol": [6.111, 6.111, 6.111]}, "volume_per_atom_Å3": {"r²SCAN": 28.82, "HSE06": 28.94, "PBEsol": 28.53}, "bulk_modulus_GPa": {"r²SCAN": 54, "HSE06": 54, "PBEsol": 48}, "elastic_constants_in_r²SCAN_GPa": {"C11": 87, "C12": 37, "C44": 44}, "band_gap_eV": {"r²SCAN": 0.42, "HSE06": 0.73}, "gap_under_pressure_meV_per_GPa": {"r²SCAN": 141.1, "HSE06": 153.1}}, "lowest_form": {"charge": 1, "net_spin_μB": 0, "structure_in_r²SCAN": {"point_group_within_0.04_Å": "3m", "in_words": "One In has 4 Sb at 2.75 to 2.86 Å and 1 Ga at 2.88 Å, and lies 0.19 Å from a site of Ga, which in the perfect crystal has 4 neighbours at a mean 2.65 Å. One Ga lies between the sites, with 3 Ga at 2.79 Å, 1 In at 2.88 Å and 6 Sb at 3.10 to 3.19 Å.", "nearest_atoms_Å": ["In 0.83 0.83 -0.83", "Ga -0.83 -0.83 0.83", "Sb 2.42 2.42 -2.42", "Ga -2.44 -2.44 -0.78", "Ga 0.78 -2.44 2.44", "Ga -2.44 0.78 2.44", "Sb -0.88 -0.88 -2.35", "Sb 2.35 -0.88 0.88", "Sb -0.88 2.35 0.88", "Sb -3.94 -0.81 0.81", "Sb -0.81 -0.81 3.94", "Sb -0.81 -3.94 0.82"]}, "Bader_charges_and_volumes_in_r²SCAN": "In +0.47 e and 25.6 Å³; Ga +0.21 e and 18.9 Å³; the perfect host's Ga +0.38 e and 20.9 Å³; the perfect host's Sb -0.38 e and 36.8 Å³", "elastic_dipole_eV": {"r²SCAN": [10.6, 10.6, 10.6, -0.3, -0.3, 0.3], "HSE06": [10.5, 10.5, 10.5, -0.3, -0.3, 0.3]}, "relaxation_volume_Å3": {"r²SCAN": 31.7, "HSE06": 31.4}, "relaxation_volume_with_the_Fermi_level_at_the_conduction_band_Å3": {"r²SCAN": 54.4, "HSE06": 55.9}}, "saddle": {"charge": 1, "net_spin_μB": 0, "structure_in_r²SCAN": {"point_group_within_0.04_Å": "m", "in_words": "One In lies between the sites, with 1 Sb at 2.79 Å, 1 Ga at 2.92 Å, 2 Sb at 3.00 Å, 1 Ga at 3.09 Å and 2 Ga at 3.27 Å. One Ga lies between the sites, with 1 Sb at 2.64 Å, 2 Sb at 2.80 Å and 1 In at 2.92 Å. A site of Ga, which in the perfect crystal has 4 neighbours at a mean 2.65 Å, is empty, with 4 Sb at 2.77 to 3.01 Å from its middle. The host's other largest moves are Sb by 0.36 Å.", "nearest_atoms_Å": ["Ga -1.00 -0.27 1.00", "In 1.06 -0.30 -1.06", "Sb -1.65 2.21 1.65", "Sb 1.63 2.37 -1.63", "Sb -1.77 -1.15 -1.54", "Sb 1.54 -1.15 1.77", "Ga 3.13 0.72 -3.13", "Ga -0.10 -2.60 -3.07", "Ga 3.07 -2.60 0.10"]}, "Bader_charges_and_volumes_in_r²SCAN": "In +0.45 e and 24.2 Å³; Ga +0.26 e and 21.4 Å³", "elastic_dipole_eV": {"r²SCAN": [10.2, 13.3, 10.2, -1.6, -1.0, 1.6], "HSE06": [10.0, 12.9, 10.0, -1.6, -1.1, 1.6]}, "relaxation_volume_Å3": {"r²SCAN": 33.6, "HSE06": 32.8}, "relaxation_volume_with_the_Fermi_level_at_the_conduction_band_Å3": {"r²SCAN": 56.2, "HSE06": 57.3}}, "hop": {"largest_moves_between_its_ends": "Ga by (1.4, 1.6, -1.4) Å and In by (1.4, -1.6, -1.4) Å", "barrier_eV": {"r²SCAN": 1.36, "HSE06": 1.44, "PBEsol": 1.25}, "migration_dipole_eV": {"r²SCAN": [-0.4, 2.6, -0.4, -1.6, -1.0, 1.6], "HSE06": [-0.5, 2.4, -0.5, -1.6, -1.1, 1.6], "PBEsol": [-0.9, 2.0, -0.9, -1.4, -0.6, 1.4]}, "migration_volume_Å3": {"r²SCAN": 1.9, "HSE06": 1.4, "PBEsol": 0.3}, "slopes_of_the_barrier": {"meV_per_%_of_biaxial_strain": {"(0 0 1), (1 0 0)": {"r²SCAN": -26, "HSE06": -23, "PBEsol": -20}, "(0 1 0)": {"r²SCAN": 30, "HSE06": 30, "PBEsol": 36}}, "meV_per_%_of_strain_under_uniaxial_stress": {"[1 1 0], [0 1 -1]": {"r²SCAN": -29, "HSE06": -27, "PBEsol": -24}, "[1 -1 0], [0 1 1]": {"r²SCAN": 4, "HSE06": 5, "PBEsol": 5}, "[1 0 -1]": {"r²SCAN": 4, "HSE06": 3, "PBEsol": 11}, "[1 0 1]": {"r²SCAN": 25, "HSE06": 26, "PBEsol": 24}}}, "classical_rates_with_an_assumed_prefactor_of_1e13_per_s": {"at_400_°C": {"log10_of_hops_per_s": {"r²SCAN": 2.8, "HSE06": 2.2, "PBEsol": 3.6}, "factor_at_1_GPa_of_pressure": {"r²SCAN": 0.82, "HSE06": 0.86, "PBEsol": 0.96}, "range_of_the_methods_in_decades": 1.4}}}, "agreement_of_the_methods": "Each of the defect's volumes and slopes has 2 to 3 methods. Of the 10 that aren't close to zero, they agree on every sign, and their range is a median 13% of the largest size.", "series_in_r²SCAN": {"hydrostatic_pressure": {"volume_change_%": [-1.5, 0.0, 1.5], "pressure_GPa": [0.83, 0.0, -0.77], "lowest_form": {"mean_distance_from_In_to_its_4_nearest_Sb_Å": [2.823, 2.835, 2.846]}, "saddle": {"mean_distance_from_In_to_its_3_nearest_Sb_Å": [2.918, 2.929, 2.939]}, "barrier_eV": [1.372, 1.364, 1.354]}, "biaxial_strain_on_(0 0 1)_unless_another_is_named": {"strain_%": [-2.0, -1.0, 0.0, 1.0, 2.0], "stress_GPa": [-1.99, -0.96, 0.0, 0.89, 1.71], "volume_change_per_unit_strain": 1.15, "lowest_form": {"mean_distance_from_In_to_its_4_nearest_Sb_Å": [2.817, 2.826, 2.835, 2.843, 2.852]}, "saddle": {"plane": ["(0 1 0)", "(0 1 0)", null, "(0 0 1)", "(0 0 1)"], "mean_distance_from_In_to_its_3_nearest_Sb_Å": [2.915, 2.921, 2.929, 2.937, 2.945]}, "barrier_eV": [1.274, 1.327, 1.364, 1.333, 1.292]}, "uniaxial_stress_along_[1 1 0]_unless_another_is_named": {"strain_%": [-1.0, 0.0, 1.0], "stress_GPa": [-0.92, 0.0, 0.87], "volume_change_per_unit_strain": 0.56, "lowest_form": {"direction": ["[1 -1 0]", null, "[1 1 0]"], "mean_distance_from_In_to_its_4_nearest_Sb_Å": [2.831, 2.835, 2.839]}, "saddle": {"direction": ["[1 0 1]", null, "[1 1 0]"], "mean_distance_from_In_to_its_3_nearest_Sb_Å": [2.925, 2.929, 2.941]}, "barrier_eV": [1.341, 1.364, 1.333]}}, "run_times": ["r²SCAN relaxation and search for lower states of the perfect supercell, in the DFT code (256 atoms): 336 s on 32 vCPUs (Intel Xeon).", "r²SCAN relaxation and search for lower states, in the DFT code (257 atoms): 717 s on 32 vCPUs (AMD EPYC 9755).", "r²SCAN relaxations and searches for lower states under strain of the perfect supercell, in the DFT code, 6 runs (256 atoms): 1,083 to 1,959 s each on 32 vCPUs (AMD EPYC 9755, Intel Xeon 6975P-C).", "r²SCAN relaxations and searches for lower states under strain, in the DFT code (257 atoms): 4,448 s on 32 vCPUs (Intel Xeon 6975P-C).", "r²SCAN saddle search and search for lower states, in the DFT code (257 atoms): 4,155 s on 32 vCPUs (AMD EPYC 9755).", "r²SCAN saddle searches and searches for lower states under strain, in the DFT code (257 atoms): 9,498 s on 32 vCPUs (Intel Xeon 6975P-C).", "HSE06 relaxation and search for lower states of the perfect supercell, in the DFT code (256 atoms): 101 s on one H100.", "HSE06 relaxation and search for lower states, in the DFT code (257 atoms): 105 s on one H100.", "HSE06 saddle search and search for lower states, in the DFT code (257 atoms): 150 s on one H100.", "PBEsol relaxation and search for lower states of the perfect supercell, in the DFT code (256 atoms): 371 s on 32 vCPUs (AMD EPYC 9755).", "PBEsol relaxation and search for lower states, in the DFT code (257 atoms): 472 s on 32 vCPUs (AMD EPYC 9755).", "PBEsol saddle search and search for lower states, in the DFT code (257 atoms): 899 s on 32 vCPUs (Intel Xeon 6975P-C)."]}